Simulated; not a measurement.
{"formula": "TaPd6Cu3", "space_group": "P2_1/m", "property": "Bader charges", "method": {"name": "r²SCAN, with Bader's analysis of the density", "program": "our DFT code", "known_error": "In our tests on over 100 crystals, our DFT code's and VASP's mean charges of an element differed by 0.01 e in the median, and by about 0.3 e at most, in perchlorates, where our DFT code's match a calculation with all the electrons."}, "notes": ["Sites are numbered by element in the order of the structure's list, and are given only where an element's atoms differ by 0.05 e or more.", "A Bader charge is not an oxidation state: in a salt it's usually smaller, and in an alloy it also counts how the atoms share the space.", "Our own script averages the atoms' charges, and gives any maximum of the density on a bond between two like atoms of a non-metal or metalloid to those atoms.", "Electrons between the atoms, as in an electride, count as an atom's unless the density has a maximum there.", "The values leave out spin–orbit coupling."], "values": {"mean_charges_e": {"Ta": 1.61, "Pd": -0.38, "Cu": 0.22}, "charges_of_unlike_sites_e": {"Pd1": -0.52, "Pd2": -0.34, "Pd3": -0.26, "Pd4": -0.53, "Pd5": -0.31, "Pd6": -0.32}, "mean_basin_volumes_Å3": {"Ta": 12.7, "Pd": 15.9, "Cu": 11.4}}, "structure": {"cell": {"a": 8.078, "b": 4.018, "c": 8.825, "beta": 96.8}, "sites": [["Ta", "2e", 0.0656, 0.25, 0.3786], ["Pd", "2e", 0.1534, 0.25, 0.7007], ["Pd", "2e", 0.3724, 0.25, 0.3116], ["Pd", "2e", 0.5402, 0.25, 0.8989], ["Pd", "2e", 0.7466, 0.25, 0.4845], ["Pd", "2e", 0.8427, 0.25, 0.7894], ["Pd", "2e", 0.9402, 0.25, 0.0948], ["Cu", "2e", 0.2546, 0.25, 0.01], ["Cu", "2e", 0.4493, 0.25, 0.6046], ["Cu", "2e", 0.6508, 0.25, 0.1875]], "relaxed_in": "r²SCAN", "starting_structure": "a calculated one from the Alexandria database"}, "ground_state": {"method": "r²SCAN", "program": "our DFT code", "energy_above_hull_meV_per_atom": 41, "magnetic_order": "none"}, "run_times": {"this_property": ["Our DFT code, r²SCAN single point with Bader charges (20 atoms, 336 k-points): 62 s on 16 vCPUs (Intel Xeon)."]}}